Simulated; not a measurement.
{"fragment": "PH3", "formula": "PH3", "face": "Co(0001)", "about": "Part of a network of reactions for the thermal atomic layer deposition of Co on itself. The slab was cut from the crystal at rev-vdW-DF2's lattice (a = 2.478, c = 4.003 Å), and is 6.0 Å thick, with its lowest 50% of atoms held. It's a magnet in rev-vdW-DF2, with up to 1.7 μB on an atom, and the learned potentials that proposed its structures take no spin. In rev-vdW-DF2's tests of this slab with Cl, CO and an adatom, a finer k-mesh than the energies' moved an energy of adsorption by up to 0.02 eV (1.2%), a wider cell (where the site was the same) by 0.01 eV (0.7%), and more held layers by 0.02 eV (0.9%), where the percentages are of those energies' mean size. r²SCAN+rVV10 makes the clean slab a stronger magnet than rev-vdW-DF2 does (1.80 μB an atom against 1.67), and can stand apart on it: counted from CH₄ and H₂, it puts a C atom 0.67 eV higher, against at most 0.13 on the pure metals without spin.", "method": "Plane-wave PAW DFT. rev-vdW-DF2 made the structures and vibrations, from starts that learned potentials proposed, and r²SCAN+rVV10, optB88-vdW and RPBE are single points on those structures. optB88-vdW is close kin to rev-vdW-DF2, so their agreement shows little, and RPBE has no dispersion, so it binds large fragments too weakly. A star marks what is adsorbed. Each fragment is alone in its cell on a clean face, where a film that grows is crowded and rough. Energies are electronic, with no zero-point energy unless they say so. The slab is Co64, with its lowest 32 atoms held, in a cell of 0.85 nm² by 22.5 Å, with a dipole correction. Its k-mesh is 2×2 shifted for structures and 3×3 shifted for energies, which are extrapolated from a Gaussian smearing of 0.2 eV. Each energy had a search for lower electronic states. rev-vdW-DF2's also tested for a magnet, and the other methods have spin only where it found one. Free molecules and solids were relaxed in rev-vdW-DF2 too, in cells and meshes of their own, and each method has one cutoff for them and the slab. Atoms count as bonded within 1.22 times the sum of their covalent radii plus 0.1 Å, and hollows of different stacking aren't told apart. Wavenumbers are with the slab held still, so by the reduced mass the stretch of a bond to one of its atoms is too low, by up to about half where that atom is much the lighter.", "search": "The learned potential PET-MAD relaxed 32 starts, which were made by docking it at random sites. Another learned potential relaxed 96 more starts. DFT relaxed 4 of the proposed structures.", "known_errors": ["Against 9 binding energies of H, O and small molecules on Ru, Rh and Ir, derived from measurements, the mean absolute error was 0.33 eV (29% of the mean size) in rev-vdW-DF2, 0.49 (43%) in r²SCAN+rVV10, 0.33 (29%) in optB88-vdW and 0.29 (25%) in RPBE. In rev-vdW-DF2, all of them were too strong. RPBE's error is mostly that of NH₃ and two alkanes, which it binds too weakly or not at all. In rev-vdW-DF2, 7 differences between them of over 0.2 eV (0.61 on average) were 25% off, and 100% had the right sign. So rev-vdW-DF2 missed our pass mark (0.2 eV and 25%, with differences under 50% off and 85% right in sign). Trends between faces are barely tested. No measured case had a halogen, a precursor or a large ligand, or was on Mo or a compound.", "A random 75 early fragments were searched again, about three times as hard and from another seed. In rev-vdW-DF2 that found a state over 0.1 eV lower (3% of a mean formation energy) in 6 of them, by at most 0.8 eV. The larger ones among them had had about 50 to 65 starts on PET-MAD, where later ones have 112."], "first_starts_that_became_something_else_on_PET-MAD": {"3 H* + P*": 23, "PH* + 2 H*": 6, "PH2* + H*": 3}, "adsorption_energy_eV": {"reaction": "PH3(g) → PH3*", "rev-vdW-DF2": -1.33, "r²SCAN+rVV10": -1.43, "optB88-vdW": -1.31, "RPBE": -0.76, "range": "0.67 eV, 55% of their mean size (0.12 eV without RPBE)", "signs": "agree"}, "desorption": {"about": "Whole, by detailed balance with an ideal gas, assuming that every collision sticks with no barrier, on 15 sites a nm². It may react sooner. The adsorbate's atoms vibrate harmonically on a rigid slab, with imaginary modes and those under 50 cm⁻¹ raised to that, which understates the entropy of what is loosely bound.", "°C": [200, 300, 400], "rev-vdW-DF2_zero_point_change_on_adsorbing_eV": 0.08, "free_energy_of_adsorption_at_10_Pa_eV": {"rev-vdW-DF2": [-0.19, 0.03, 0.24], "r²SCAN+rVV10": [-0.29, -0.07, 0.15], "optB88-vdW": [-0.17, 0.05, 0.27], "RPBE": [0.38, 0.6, 0.82]}, "log10_rate_constant_per_s": {"rev-vdW-DF2": [2.1, 4.3, 5.9], "r²SCAN+rVV10": [1.1, 3.5, 5.2], "optB88-vdW": [2.4, 4.6, 6.1], "RPBE": [8.2, 9.4, 10.2], "range": [7.1, 5.9, 5.0], "range_without_RPBE": [1.3, 1.1, 0.9]}}, "in_rev-vdW-DF2": {"bonded": "P to 1 Co", "bonds_to_the_slab_Å": {"P1–Co(s)": [2.16]}, "own_bonds_Å": {"P1–H2": 1.43, "P1–H3": 1.43, "P1–H4": 1.43}, "bader_charge_e": 0.11, "bader_charges_e": {"P1": 1.47, "H2": -0.45, "H3": -0.45, "H4": -0.45}, "work_function_eV": {"clean": 5.21, "with_it": 4.51}, "d_band_centre_of_the_bonded_atoms_when_clean_eV": -1.39, "moment_of_the_cell_μB": {"clean": 106.89, "with_it": 106.22}, "largest_move_of_a_slab_atom_Å": 0.09, "wavenumbers_cm-1": "54 57 77 272 497 503 991 1069 1071 2303 2304 2309", "structure_Å": "P1 0.00 0.00 2.25; H2 0.09 1.23 2.96; H3 1.02 -0.69 2.96; H4 -1.11 -0.54 2.96; Co(s) 0.00 0.00 0.09"}, "doubts": ["Some of these results are doubtful; see the notes after them."], "notes_on_the_results": {"doubts": ["In DFT 3 of its 4 starts didn't stay whole, and the lowest of those became PH* + 2 H*, so this minimum may be a high and short-lived one, whose energy is no guide to how strongly the face binds it."]}, "run_times": ["a search for a fragment's poses with the learned potential PET-MAD (68 atoms): 171 s on 16 vCPUs (Intel Xeon).", "relaxations with a learned potential, and not DFT (68 atoms): 9 s on one shared H100.", "rev-vdW-DF2 relaxation of a slab, 5 runs (64 to 68 atoms): 82 to 520 s each on 16 vCPUs (AMD EPYC, Intel Xeon).", "rev-vdW-DF2 single point on a slab, with a search for lower electronic states, 3 runs (64 to 68 atoms): 131 to 294 s each on 16 vCPUs (AMD EPYC, Intel Xeon).", "r²SCAN+rVV10 single point on a slab, with a search for lower electronic states, 2 runs (64 to 68 atoms): 241 to 563 s each on 16 vCPUs (AMD EPYC, Intel Xeon).", "optB88-vdW single point on a slab, with a search for lower electronic states, 2 runs (64 to 68 atoms): 277 to 317 s each on 16 vCPUs (Intel Xeon).", "RPBE single point on a slab, with a search for lower electronic states, 2 runs (64 to 68 atoms): 100 to 124 s each on 16 vCPUs (AMD EPYC).", "rev-vdW-DF2 force constants of an adsorbate by finite differences in the DFT code (68 atoms): 1,060 s on 16 vCPUs (Intel Xeon)."]}